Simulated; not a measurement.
{"material": "amorphous Ga₂Mg₂O₅ on GaN", "family": "amorphous insulators on GaN and silicon carbide", "design": {"channel": "GaN", "host": "Mg", "guest": "Ga", "share": 0.5, "nitrogen": 0}, "what": "one periodic stack of amorphous Ga₂Mg₂O₅ and GaN(0001), with two interfaces", "formula": "Ga150Mg30H18N120O84", "method": "Quenched from the melt with the learned potential PET-MAD, and partly relaxed in r²SCAN with the channel's inner planes held. The barriers use this stack's line-up, HSE06 edges for the channel, and dielectric-dependent PBE0 edges for the vibrating glass. The channel is two mirrored halves, whose backs are capped with hydrogen and face each other across a gap.", "check_against_measurements": {"summary": "Barriers for holes were compared with 18 photoemission values from three groups, mostly of simple oxides on GaN. A change of insulator within one group's values was 0.63 eV off, against 1.03 eV for predicting no change, but among the metal oxides alone it was hardly better than predicting no change. Barriers for electrons failed the same check (1.6 eV off, no better than no change), and oxynitrides, the interface's own dipole and the other properties are unchecked.", "properties": {"barrier for holes": {"bar": "missed, with an error in a change of 0.63 eV, where 0.5 was allowed and predicting no change gives 1.03", "least_change_taken_as_resolved": "0.65 eV"}}, "failed": {"barrier for electrons": "an error in a change of 1.63 eV, against a bar of 0.50 and 1.60 for predicting no change"}}, "caveats": ["The hybrid's gaps of these glasses can miss those of real films by about 2 eV either way. Silica's is 9.9 eV against a measured 8.9 (Afanas'ev and Stesmans, 2000), and MgO's barriers on GaN are 2.3 eV for holes and 0.1 for electrons, against a measured 1.2 and 2.8 (Supardan and colleagues, 2019)."], "caution": "Some of these results are doubtful; see the notes after them.", "against_photoemission": "This very pair wasn't compared. In the check's Ga₂O₃ on GaN, the insulator's conduction edge over the channel's valence edge is 0.38 eV below one group's measured value, and the barrier for holes is within 0.1 eV of one group's measured value. In the check's MgO on GaN, the insulator's conduction edge over the channel's valence edge is 2.91 eV below one group's measured value, and the barrier for holes is 1.12 eV above one group's measured value. This design may miss by another amount.", "quench_ps": 14.1, "barriers_ev": {"electrons": 0.891, "holes": 1.109}, "r2scan_gap_at_one_k_point_ev": 1.996, "largest_force_left_ev_angstrom": 0.068, "structure_from_learned_potential": {"lattice_angstrom": [[9.567, 5.524, 0.0], [-9.567, 5.524, 0.0], [0.0, 0.0, 46.16]], "sites_fractional": [["Ga", 0.997, 0.4968, 0.6065], ["Ga", 0.1644, 0.8297, 0.6061], ["Ga", 0.9969, 0.9943, 0.6068], ["Ga", 0.1632, 0.3285, 0.6071], ["Ga", 0.3331, 0.663, 0.6059], ["Ga", 0.328, 0.1618, 0.6072], ["Ga", 0.4962, 0.4963, 0.6083], ["Ga", 0.6629, 0.8273, 0.6085], ["Ga", 0.4979, 0.9945, 0.6084], ["Ga", 0.6645, 0.3302, 0.609], ["Ga", 0.8296, 0.6611, 0.6067], ["Ga", 0.8299, 0.1629, 0.6109], ["N", 0.1654, 0.6631, 0.5932], ["N", 0.3327, 0.9969, 0.5939], ["N", 0.1626, 0.162, 0.5932], ["N", 0.3309, 0.495, 0.5934], ["N", 0.4997, 0.8306, 0.5936], ["N", 0.4974, 0.3299, 0.5947], ["N", 0.6629, 0.6621, 0.594], ["N", 0.8291, 0.9964, 0.5949], ["N", 0.6643, 0.1632, 0.5952], ["N", 0.8293, 0.4948, 0.5935], ["N", 0.9966, 0.8277, 0.5932], ["N", 0.9953, 0.328, 0.5944], ["Ga", 0.1664, 0.6661, 0.5511], ["Ga", 0.3339, 1.0, 0.5515], ["Ga", 0.1663, 0.1662, 0.5513], ["Ga", 0.3333, 0.4991, 0.5513], ["Ga", 0.5005, 0.8336, 0.5515], ["Ga", 0.5001, 0.3332, 0.552], ["Ga", 0.666, 0.6663, 0.5516], ["Ga", 0.8326, 1.0, 0.5522], ["Ga", 0.6669, 0.1665, 0.5525], ["Ga", 0.8324, 0.499, 0.5514], ["Ga", 0.9995, 0.8327, 0.5511], ["Ga", 0.9989, 0.3319, 0.5519], ["N", 0.0, 0.5, 0.5377], ["N", 0.1667, 0.8333, 0.5377], ["N", 0.0, 0.0, 0.5377], ["N", 0.1667, 0.3333, 0.5377], ["N", 0.3333, 0.6667, 0.5377], ["N", 0.3333, 0.1667, 0.5377], ["N", 0.5, 0.5, 0.5377], ["N", 0.6667, 0.8333, 0.5377], ["N", 0.5, 0.0, 0.5377], ["N", 0.6667, 0.3333, 0.5377], ["N", 0.8333, 0.6667, 0.5377], ["N", 0.8333, 0.1667, 0.5377], ["Ga", 0.0, 0.5, 0.4953], ["Ga", 0.1667, 0.8333, 0.4953], ["Ga", 0.0, 0.0, 0.4953], ["Ga", 0.1667, 0.3333, 0.4953], ["Ga", 0.3333, 0.6667, 0.4953], ["Ga", 0.3333, 0.1667, 0.4953], ["Ga", 0.5, 0.5, 0.4953], ["Ga", 0.6667, 0.8333, 0.4953], ["Ga", 0.5, 0.0, 0.4953], ["Ga", 0.6667, 0.3333, 0.4953], ["Ga", 0.8333, 0.6667, 0.4953], ["Ga", 0.8333, 0.1667, 0.4953], ["N", 0.1667, 0.6667, 0.4814], ["N", 0.3333, 1.0, 0.4814], ["N", 0.1667, 0.1667, 0.4814], ["N", 0.3333, 0.5, 0.4814], ["N", 0.5, 0.8333, 0.4814], ["N", 0.5, 0.3333, 0.4814], ["N", 0.6667, 0.6667, 0.4814], ["N", 0.8333, 1.0, 0.4814], ["N", 0.6667, 0.1667, 0.4814], ["N", 0.8333, 0.5, 0.4814], ["N", 0.0, 0.8333, 0.4814], ["N", 1.0, 0.3333, 0.4814], ["Ga", 0.1667, 0.6667, 0.439], ["Ga", 0.3333, 1.0, 0.439], ["Ga", 0.1667, 0.1667, 0.439], ["Ga", 0.3333, 0.5, 0.439], ["Ga", 0.5, 0.8333, 0.439], ["Ga", 0.5, 0.3333, 0.439], ["Ga", 0.6667, 0.6667, 0.439], ["Ga", 0.8333, 1.0, 0.439], ["Ga", 0.6667, 0.1667, 0.439], ["Ga", 0.8333, 0.5, 0.439], ["Ga", 0.0, 0.8333, 0.439], ["Ga", 1.0, 0.3333, 0.439], ["N", 0.0, 0.5, 0.4252], ["N", 0.1667, 0.8333, 0.4252], ["N", 0.0, 0.0, 0.4252], ["N", 0.1667, 0.3333, 0.4252], ["N", 0.3333, 0.6667, 0.4252], ["N", 0.3333, 0.1667, 0.4252], ["N", 0.5, 0.5, 0.4252], ["N", 0.6667, 0.8333, 0.4252], ["N", 0.5, 0.0, 0.4252], ["N", 0.6667, 0.3333, 0.4252], ["N", 0.8333, 0.6667, 0.4252], ["N", 0.8333, 0.1667, 0.4252], ["Ga", 0.0, 0.5, 0.3828], ["Ga", 0.1667, 0.8333, 0.3828], ["Ga", 0.0, 0.0, 0.3828], ["Ga", 0.1667, 0.3333, 0.3828], ["Ga", 0.3333, 0.6667, 0.3828], ["Ga", 0.3333, 0.1667, 0.3828], ["Ga", 0.5, 0.5, 0.3828], ["Ga", 0.6667, 0.8333, 0.3828], ["Ga", 0.5, 0.0, 0.3828], ["Ga", 0.6667, 0.3333, 0.3828], ["Ga", 0.8333, 0.6667, 0.3828], ["Ga", 0.8333, 0.1667, 0.3828], ["N", 0.1667, 0.6667, 0.3689], ["N", 0.3333, 1.0, 0.3689], ["N", 0.1667, 0.1667, 0.3689], ["N", 0.3333, 0.5, 0.3689], ["N", 0.5, 0.8333, 0.3689], ["N", 0.5, 0.3333, 0.3689], ["N", 0.6667, 0.6667, 0.3689], ["N", 0.8333, 1.0, 0.3689], ["N", 0.6667, 0.1667, 0.3689], ["N", 0.8333, 0.5, 0.3689], ["N", 0.0, 0.8333, 0.3689], ["N", 1.0, 0.3333, 0.3689], ["H", 0.3333, 1.0, 0.3468], ["H", 0.1667, 0.1667, 0.3468], ["H", 0.3333, 0.5, 0.3468], ["H", 0.5, 0.8333, 0.3468], ["H", 0.6667, 0.6667, 0.3468], ["H", 0.6667, 0.1667, 0.3468], ["H", 0.8333, 0.5, 0.3468], ["H", 0.0, 0.8333, 0.3468], ["H", 1.0, 0.3333, 0.3468], ["Ga", 0.0011, 0.4986, 0.9992], ["Ga", 0.1665, 0.8344, 0.0017], ["Ga", 0.0051, 0.0017, 0.9992], ["Ga", 0.1674, 0.3283, 0.9995], ["Ga", 0.3344, 0.6689, 0.0002], ["Ga", 0.3381, 0.1694, 0.9985], ["Ga", 0.5014, 0.4986, 0.0079], ["Ga", 0.6654, 0.8318, 0.9992], ["Ga", 0.5032, 0.0004, 0.0012], ["Ga", 0.6709, 0.3296, 0.9998], ["Ga", 0.8356, 0.6665, 0.9992], ["Ga", 0.8384, 0.1644, 0.0008], ["N", 0.1658, 0.6647, 0.014], ["N", 0.3367, 0.0036, 0.0139], ["N", 0.1716, 0.1666, 0.0141], ["N", 0.3335, 0.4994, 0.0132], ["N", 0.5016, 0.8332, 0.0146], ["N", 0.505, 0.3329, 0.0141], ["N", 0.6685, 0.6663, 0.0139], ["N", 0.8348, 0.9952, 0.0136], ["N", 0.6709, 0.1651, 0.0142], ["N", 0.8344, 0.4994, 0.0133], ["N", 0.9983, 0.8322, 0.0142], ["N", 0.0039, 0.334, 0.0141], ["Ga", 0.166, 0.666, 0.0562], ["Ga", 0.3337, 0.0007, 0.0562], ["Ga", 0.1672, 0.1663, 0.056], ["Ga", 0.3311, 0.4998, 0.0568], ["Ga", 0.5005, 0.8336, 0.0564], ["Ga", 0.5004, 0.3309, 0.057], ["Ga", 0.6693, 0.669, 0.0569], ["Ga", 0.834, 0.9995, 0.0559], ["Ga", 0.6675, 0.1663, 0.0564], ["Ga", 0.834, 0.5002, 0.0558], ["Ga", 0.9997, 0.8336, 0.0562], ["Ga", 0.0004, 0.3337, 0.0561], ["N", 0.0, 0.5, 0.0701], ["N", 0.1667, 0.8333, 0.0701], ["N", 0.0, 0.0, 0.0701], ["N", 0.1667, 0.3333, 0.0701], ["N", 0.3333, 0.6667, 0.0701], ["N", 0.3333, 0.1667, 0.0701], ["N", 0.5, 0.5, 0.0701], ["N", 0.6667, 0.8333, 0.0701], ["N", 0.5, 0.0, 0.0701], ["N", 0.6667, 0.3333, 0.0701], ["N", 0.8333, 0.6667, 0.0701], ["N", 0.8333, 0.1667, 0.0701], ["Ga", 0.0, 0.5, 0.1125], ["Ga", 0.1667, 0.8333, 0.1125], ["Ga", 0.0, 0.0, 0.1125], ["Ga", 0.1667, 0.3333, 0.1125], ["Ga", 0.3333, 0.6667, 0.1125], ["Ga", 0.3333, 0.1667, 0.1125], ["Ga", 0.5, 0.5, 0.1125], ["Ga", 0.6667, 0.8333, 0.1125], ["Ga", 0.5, 0.0, 0.1125], ["Ga", 0.6667, 0.3333, 0.1125], ["Ga", 0.8333, 0.6667, 0.1125], ["Ga", 0.8333, 0.1667, 0.1125], ["N", 0.1667, 0.6667, 0.1264], ["N", 0.3333, 1.0, 0.1264], ["N", 0.1667, 0.1667, 0.1264], ["N", 0.3333, 0.5, 0.1264], ["N", 0.5, 0.8333, 0.1264], ["N", 0.5, 0.3333, 0.1264], ["N", 0.6667, 0.6667, 0.1264], ["N", 0.8333, 1.0, 0.1264], ["N", 0.6667, 0.1667, 0.1264], ["N", 0.8333, 0.5, 0.1264], ["N", 0.0, 0.8333, 0.1264], ["N", 1.0, 0.3333, 0.1264], ["Ga", 0.1667, 0.6667, 0.1688], ["Ga", 0.3333, 1.0, 0.1688], ["Ga", 0.1667, 0.1667, 0.1688], ["Ga", 0.3333, 0.5, 0.1688], ["Ga", 0.5, 0.8333, 0.1688], ["Ga", 0.5, 0.3333, 0.1688], ["Ga", 0.6667, 0.6667, 0.1688], ["Ga", 0.8333, 1.0, 0.1688], ["Ga", 0.6667, 0.1667, 0.1688], ["Ga", 0.8333, 0.5, 0.1688], ["Ga", 0.0, 0.8333, 0.1688], ["Ga", 1.0, 0.3333, 0.1688], ["N", 0.0, 0.5, 0.1827], ["N", 0.1667, 0.8333, 0.1827], ["N", 0.0, 0.0, 0.1827], ["N", 0.1667, 0.3333, 0.1827], ["N", 0.3333, 0.6667, 0.1827], ["N", 0.3333, 0.1667, 0.1827], ["N", 0.5, 0.5, 0.1827], ["N", 0.6667, 0.8333, 0.1827], ["N", 0.5, 0.0, 0.1827], ["N", 0.6667, 0.3333, 0.1827], ["N", 0.8333, 0.6667, 0.1827], ["N", 0.8333, 0.1667, 0.1827], ["Ga", 0.0, 0.5, 0.2251], ["Ga", 0.1667, 0.8333, 0.2251], ["Ga", 0.0, 0.0, 0.2251], ["Ga", 0.1667, 0.3333, 0.2251], ["Ga", 0.3333, 0.6667, 0.2251], ["Ga", 0.3333, 0.1667, 0.2251], ["Ga", 0.5, 0.5, 0.2251], ["Ga", 0.6667, 0.8333, 0.2251], ["Ga", 0.5, 0.0, 0.2251], ["Ga", 0.6667, 0.3333, 0.2251], ["Ga", 0.8333, 0.6667, 0.2251], ["Ga", 0.8333, 0.1667, 0.2251], ["N", 0.1667, 0.6667, 0.2389], ["N", 0.3333, 1.0, 0.2389], ["N", 0.1667, 0.1667, 0.2389], ["N", 0.3333, 0.5, 0.2389], ["N", 0.5, 0.8333, 0.2389], ["N", 0.5, 0.3333, 0.2389], ["N", 0.6667, 0.6667, 0.2389], ["N", 0.8333, 1.0, 0.2389], ["N", 0.6667, 0.1667, 0.2389], ["N", 0.8333, 0.5, 0.2389], ["N", 0.0, 0.8333, 0.2389], ["N", 1.0, 0.3333, 0.2389], ["H", 0.3333, 1.0, 0.261], ["H", 0.1667, 0.1667, 0.261], ["H", 0.3333, 0.5, 0.261], ["H", 0.5, 0.8333, 0.261], ["H", 0.6667, 0.6667, 0.261], ["H", 0.6667, 0.1667, 0.261], ["H", 0.8333, 0.5, 0.261], ["H", 0.0, 0.8333, 0.261], ["H", 1.0, 0.3333, 0.261], ["O", 0.2516, 0.8838, 0.7466], ["Ga", 0.01, 0.2052, 0.8316], ["Ga", 0.5187, 0.406, 0.8159], ["O", 0.3582, 0.2128, 0.9593], ["Ga", 0.325, 0.8448, 0.947], ["Ga", 0.6036, 0.1631, 0.9364], ["Ga", 0.5696, 0.7077, 0.7924], ["O", 0.209, 0.1395, 0.7439], ["O", 0.4459, 0.9455, 0.8562], ["O", 0.3255, 0.6705, 0.7483], ["O", 0.8591, 0.1595, 0.9614], ["O", 0.9815, 0.4715, 0.959], ["Mg", 0.8911, 0.9039, 0.7775], ["O", 0.9952, 0.7036, 0.7997], ["O", 0.3121, 0.8082, 0.6883], ["O", 0.6678, 0.3376, 0.6495], ["Ga", 0.3174, 0.4852, 0.6696], ["O", 0.8618, 0.0124, 0.7469], ["Mg", 0.4749, 0.3666, 0.9275], ["O", 0.6508, 0.9594, 0.6956], ["Mg", 0.0181, 0.0029, 0.7222], ["Mg", 0.498, 0.5447, 0.8774], ["Ga", 0.1081, 0.8484, 0.7714], ["Mg", 0.2336, 0.1703, 0.7879], ["O", 0.155, 0.9835, 0.6903], ["O", 0.2767, 0.2782, 0.91], ["Ga", 0.1581, 0.152, 0.6687], ["Ga", 0.2434, 0.3109, 0.7302], ["Ga", 0.6797, 0.4012, 0.8716], ["Mg", 0.3111, 0.952, 0.8872], ["Mg", 0.9962, 0.3155, 0.6745], ["O", 0.9959, 0.5087, 0.6466], ["O", 0.7047, 0.2547, 0.8598], ["O", 0.1769, 0.2849, 0.8129], ["O", 0.0506, 0.38, 0.9063], ["O", 0.9686, 0.3385, 0.8461], ["Ga", 0.7844, 0.2608, 0.8226], ["Mg", 0.4859, 0.3164, 0.6702], ["O", 0.8332, 0.5542, 0.8534], ["O", 0.6128, 0.7467, 0.7513], ["O", 0.488, 0.8066, 0.8061], ["O", 0.7772, 0.5101, 0.7462], ["Ga", 0.7257, 0.8668, 0.8813], ["Mg", 0.1201, 0.8768, 0.8267], ["O", 0.1515, 0.9893, 0.911], ["O", 0.161, 0.8227, 0.6467], ["O", 0.6667, 0.5136, 0.6944], ["O", 0.3385, 0.6913, 0.961], ["O", 0.5615, 0.9796, 0.7537], ["Mg", 0.5774, 0.4137, 0.7346], ["O", 0.2014, 0.573, 0.8109], ["O", 0.053, 0.1595, 0.8688], ["Mg", 0.3263, 0.774, 0.8321], ["Mg", 0.1941, 0.7089, 0.7235], ["Ga", 0.9976, 0.8254, 0.6691], ["O", 0.8227, 0.6547, 0.6472], ["Mg", 0.1321, 0.6104, 0.901], ["Mg", 0.76, 0.9901, 0.9355], ["O", 0.0389, 0.5608, 0.7463], ["Mg", 0.6738, 0.9673, 0.8189], ["Mg", 0.78, 0.6981, 0.8333], ["Ga", 0.8781, 0.4194, 0.7316], ["O", 0.8351, 0.8137, 0.6913], ["Ga", 0.6782, 0.9344, 0.7347], ["O", 0.654, 0.8157, 0.9598], ["Mg", 0.4201, 0.0724, 0.8263], ["O", 0.4894, 0.9785, 0.6489], ["O", 0.3078, 0.322, 0.6914], ["O", 0.3317, 0.6577, 0.6461], ["O", 0.4478, 0.5289, 0.8076], ["Ga", 0.5851, 0.0213, 0.8842], ["O", 0.4236, 0.4537, 0.742], ["O", 0.4978, 0.9992, 0.9606], ["O", 0.4898, 0.4968, 0.6491], ["O", 0.835, 0.6657, 0.959], ["Mg", 0.8291, 0.9889, 0.6715], ["O", 0.4612, 0.1331, 0.6912], ["O", 0.1705, 0.5046, 0.6886], ["Mg", 0.8497, 0.678, 0.7196], ["O", 0.9676, 0.8446, 0.8571], ["O", 0.9985, 0.9832, 0.6467], ["O", 0.0821, 0.9789, 0.7953], ["O", 0.6165, 0.1283, 0.8054], ["O", 0.1198, 0.3375, 0.7519], ["O", 0.8246, 0.1577, 0.651], ["O", 0.5867, 0.8708, 0.9053], ["Ga", 0.1879, 0.1427, 0.9396], ["O", 0.5197, 0.5688, 0.9212], ["Ga", 0.6193, 0.1613, 0.7646], ["O", 0.1559, 0.3122, 0.9597], ["O", 0.8658, 0.1354, 0.8055], ["O", 0.2827, 0.8884, 0.805], ["Ga", 0.3208, 0.9813, 0.67], ["O", 0.6671, 0.4209, 0.9104], ["O", 0.5295, 0.4071, 0.8562], ["O", 0.7467, 0.8264, 0.8067], ["O", 0.2458, 0.0241, 0.8543], ["O", 0.4816, 0.6533, 0.6919], ["O", 0.315, 0.1513, 0.6473], ["O", 0.5152, 0.2266, 0.7486], ["Ga", 0.8391, 0.5475, 0.7843], ["Mg", 0.6545, 0.1571, 0.6743], ["Mg", 0.9318, 0.1975, 0.7634], ["O", 0.6495, 0.8104, 0.6491], ["O", 0.1658, 0.3225, 0.6471], ["Mg", 0.7125, 0.704, 0.935], ["O", 0.0339, 0.005, 0.96], ["O", 0.8379, 0.3568, 0.6936], ["O", 0.9867, 0.6644, 0.6907], ["O", 0.6698, 0.3187, 0.96], ["Mg", 0.4784, 0.7172, 0.9326], ["O", 0.7449, 0.026, 0.8611], ["Mg", 0.021, 0.5397, 0.8291], ["Ga", 0.276, 0.4695, 0.8245], ["O", 0.2959, 0.7869, 0.91], ["O", 0.0131, 0.1422, 0.6927], ["O", 0.4123, 0.2276, 0.806], ["Mg", 0.8612, 0.2384, 0.881], ["Mg", 0.8284, 0.4988, 0.9388], ["Mg", 0.017, 0.8337, 0.9377], ["O", 0.2977, 0.4833, 0.8652], ["Ga", 0.4476, 0.6249, 0.7318], ["Ga", 0.8312, 0.4966, 0.669], ["Ga", 0.66, 0.6573, 0.6708], ["Ga", 0.0055, 0.3256, 0.9464], ["Mg", 0.1621, 0.5172, 0.7681], ["O", 0.7379, 0.1456, 0.9138], ["O", 0.1721, 0.842, 0.9622], ["O", 0.98, 0.6546, 0.9124], ["Mg", 0.3858, 0.8483, 0.7728], ["O", 0.8007, 0.2521, 0.7508], ["O", 0.9618, 0.8266, 0.7471], ["O", 0.8756, 0.4187, 0.8009], ["Mg", 0.3454, 0.0796, 0.7288], ["O", 0.6543, 0.7066, 0.8617], ["O", 0.6888, 0.5463, 0.802], ["O", 0.4829, 0.0945, 0.906], ["Ga", 0.1647, 0.6493, 0.6656], ["Ga", 0.9689, 0.6939, 0.8749], ["Ga", 0.4901, 0.8221, 0.672], ["O", 0.8365, 0.8786, 0.9125], ["Ga", 0.102, 0.0206, 0.8748], ["Ga", 0.178, 0.3339, 0.8882], ["O", 0.1267, 0.6874, 0.8596]]}, "structure_after_r2scan": {"lattice_angstrom": [[9.567, 5.524, 0.0], [-9.567, 5.524, 0.0], [0.0, 0.0, 46.16]], "sites_fractional": [["Ga", 0.9975, 0.4997, 0.6067], ["Ga", 0.1649, 0.8325, 0.6062], ["Ga", 0.9973, 0.9971, 0.6067], ["Ga", 0.1638, 0.3314, 0.6071], ["Ga", 0.333, 0.6656, 0.6061], ["Ga", 0.3285, 0.1647, 0.6072], ["Ga", 0.4969, 0.4994, 0.6084], ["Ga", 0.6633, 0.8301, 0.6085], ["Ga", 0.4984, 0.9973, 0.6085], ["Ga", 0.6651, 0.333, 0.609], ["Ga", 0.8302, 0.664, 0.6066], ["Ga", 0.8303, 0.1659, 0.6108], ["N", 0.1658, 0.6659, 0.5933], ["N", 0.3331, 0.9995, 0.594], ["N", 0.1631, 0.1647, 0.5932], ["N", 0.3315, 0.4979, 0.5935], ["N", 0.4997, 0.8329, 0.5937], ["N", 0.498, 0.3328, 0.5947], ["N", 0.6634, 0.6648, 0.594], ["N", 0.8295, 0.999, 0.5949], ["N", 0.6646, 0.1658, 0.5951], ["N", 0.8299, 0.4975, 0.5935], ["N", 0.9973, 0.8304, 0.5932], ["N", 0.996, 0.3311, 0.5944], ["Ga", 0.1665, 0.6664, 0.5513], ["Ga", 0.334, 0.0002, 0.5517], ["Ga", 0.1663, 0.1665, 0.5514], ["Ga", 0.3333, 0.4994, 0.5515], ["Ga", 0.5006, 0.8339, 0.5516], ["Ga", 0.5002, 0.3336, 0.5522], ["Ga", 0.666, 0.6665, 0.5518], ["Ga", 0.8325, 0.0003, 0.5523], ["Ga", 0.6669, 0.1667, 0.5526], ["Ga", 0.8325, 0.4993, 0.5515], ["Ga", 0.9995, 0.833, 0.5512], ["Ga", 0.9989, 0.3323, 0.5521], ["N", 0.0, 0.5, 0.5377], ["N", 0.1667, 0.8333, 0.5377], ["N", 0.0, 0.0, 0.5377], ["N", 0.1667, 0.3333, 0.5377], ["N", 0.3333, 0.6667, 0.5377], ["N", 0.3333, 0.1667, 0.5377], ["N", 0.5, 0.5, 0.5377], ["N", 0.6667, 0.8333, 0.5377], ["N", 0.5, 0.0, 0.5377], ["N", 0.6667, 0.3333, 0.5377], ["N", 0.8333, 0.6667, 0.5377], ["N", 0.8333, 0.1667, 0.5377], ["Ga", 0.0, 0.5, 0.4953], ["Ga", 0.1667, 0.8333, 0.4953], ["Ga", 0.0, 0.0, 0.4953], ["Ga", 0.1667, 0.3333, 0.4953], ["Ga", 0.3333, 0.6667, 0.4953], ["Ga", 0.3333, 0.1667, 0.4953], ["Ga", 0.5, 0.5, 0.4953], ["Ga", 0.6667, 0.8333, 0.4953], ["Ga", 0.5, 0.0, 0.4953], ["Ga", 0.6667, 0.3333, 0.4953], ["Ga", 0.8333, 0.6667, 0.4953], ["Ga", 0.8333, 0.1667, 0.4953], ["N", 0.1667, 0.6667, 0.4814], ["N", 0.3333, 1.0, 0.4814], ["N", 0.1667, 0.1667, 0.4814], ["N", 0.3333, 0.5, 0.4814], ["N", 0.5, 0.8333, 0.4814], ["N", 0.5, 0.3333, 0.4814], ["N", 0.6667, 0.6667, 0.4814], ["N", 0.8333, 1.0, 0.4814], ["N", 0.6667, 0.1667, 0.4814], ["N", 0.8333, 0.5, 0.4814], ["N", 0.0, 0.8333, 0.4814], ["N", 1.0, 0.3333, 0.4814], ["Ga", 0.1667, 0.6667, 0.439], ["Ga", 0.3333, 1.0, 0.439], ["Ga", 0.1667, 0.1667, 0.439], ["Ga", 0.3333, 0.5, 0.439], ["Ga", 0.5, 0.8333, 0.439], ["Ga", 0.5, 0.3333, 0.439], ["Ga", 0.6667, 0.6667, 0.439], ["Ga", 0.8333, 1.0, 0.439], ["Ga", 0.6667, 0.1667, 0.439], ["Ga", 0.8333, 0.5, 0.439], ["Ga", 0.0, 0.8333, 0.439], ["Ga", 1.0, 0.3333, 0.439], ["N", 0.0, 0.5, 0.4252], ["N", 0.1667, 0.8333, 0.4252], ["N", 0.0, 0.0, 0.4252], ["N", 0.1667, 0.3333, 0.4252], ["N", 0.3333, 0.6667, 0.4252], ["N", 0.3333, 0.1667, 0.4252], ["N", 0.5, 0.5, 0.4252], ["N", 0.6667, 0.8333, 0.4252], ["N", 0.5, 0.0, 0.4252], ["N", 0.6667, 0.3333, 0.4252], ["N", 0.8333, 0.6667, 0.4252], ["N", 0.8333, 0.1667, 0.4252], ["Ga", 0.0, 0.5, 0.3828], ["Ga", 0.1667, 0.8333, 0.3828], ["Ga", 0.0, 0.0, 0.3828], ["Ga", 0.1667, 0.3333, 0.3828], ["Ga", 0.3333, 0.6667, 0.3828], ["Ga", 0.3333, 0.1667, 0.3828], ["Ga", 0.5, 0.5, 0.3828], ["Ga", 0.6667, 0.8333, 0.3828], ["Ga", 0.5, 0.0, 0.3828], ["Ga", 0.6667, 0.3333, 0.3828], ["Ga", 0.8333, 0.6667, 0.3828], ["Ga", 0.8333, 0.1667, 0.3828], ["N", 0.1667, 0.6667, 0.3689], ["N", 0.3333, 1.0, 0.3689], ["N", 0.1667, 0.1667, 0.3689], ["N", 0.3333, 0.5, 0.3689], ["N", 0.5, 0.8333, 0.3689], ["N", 0.5, 0.3333, 0.3689], ["N", 0.6667, 0.6667, 0.3689], ["N", 0.8333, 1.0, 0.3689], ["N", 0.6667, 0.1667, 0.3689], ["N", 0.8333, 0.5, 0.3689], ["N", 0.0, 0.8333, 0.3689], ["N", 1.0, 0.3333, 0.3689], ["H", 0.3333, 1.0, 0.3468], ["H", 0.1667, 0.1667, 0.3468], ["H", 0.3333, 0.5, 0.3468], ["H", 0.5, 0.8333, 0.3468], ["H", 0.6667, 0.6667, 0.3468], ["H", 0.6667, 0.1667, 0.3468], ["H", 0.8333, 0.5, 0.3468], ["H", 0.0, 0.8333, 0.3468], ["H", 1.0, 0.3333, 0.3468], ["Ga", 0.0013, 0.5016, 0.9992], ["Ga", 0.1671, 0.8373, 0.0014], ["Ga", 0.006, 0.0049, 0.9991], ["Ga", 0.1675, 0.3311, 0.9992], ["Ga", 0.3349, 0.6725, 0.9996], ["Ga", 0.3385, 0.1726, 0.9983], ["Ga", 0.5017, 0.5008, 0.0072], ["Ga", 0.6662, 0.8349, 0.9991], ["Ga", 0.504, 0.0036, 0.0008], ["Ga", 0.6719, 0.333, 0.9997], ["Ga", 0.8365, 0.6701, 0.999], ["Ga", 0.8394, 0.1674, 0.0006], ["N", 0.1667, 0.6677, 0.0139], ["N", 0.3375, 0.0064, 0.0138], ["N", 0.1724, 0.17, 0.0141], ["N", 0.334, 0.5026, 0.0129], ["N", 0.5021, 0.8361, 0.0144], ["N", 0.5056, 0.3353, 0.0141], ["N", 0.6688, 0.6688, 0.0138], ["N", 0.8359, 0.9984, 0.0136], ["N", 0.6718, 0.168, 0.0141], ["N", 0.8351, 0.5028, 0.0133], ["N", 0.9996, 0.8353, 0.0141], ["N", 0.0045, 0.3369, 0.0141], ["Ga", 0.166, 0.6663, 0.056], ["Ga", 0.3339, 0.0011, 0.056], ["Ga", 0.1672, 0.1666, 0.0559], ["Ga", 0.3311, 0.5001, 0.0565], ["Ga", 0.5005, 0.834, 0.0562], ["Ga", 0.5004, 0.3312, 0.0568], ["Ga", 0.6692, 0.6691, 0.0567], ["Ga", 0.8341, 0.9998, 0.0557], ["Ga", 0.6675, 0.1665, 0.0562], ["Ga", 0.834, 0.5006, 0.0556], ["Ga", 0.9998, 0.8339, 0.056], ["Ga", 0.0004, 0.334, 0.056], ["N", 0.0, 0.5, 0.0701], ["N", 0.1667, 0.8333, 0.0701], ["N", 0.0, 0.0, 0.0701], ["N", 0.1667, 0.3333, 0.0701], ["N", 0.3333, 0.6667, 0.0701], ["N", 0.3333, 0.1667, 0.0701], ["N", 0.5, 0.5, 0.0701], ["N", 0.6667, 0.8333, 0.0701], ["N", 0.5, 0.0, 0.0701], ["N", 0.6667, 0.3333, 0.0701], ["N", 0.8333, 0.6667, 0.0701], ["N", 0.8333, 0.1667, 0.0701], ["Ga", 0.0, 0.5, 0.1125], ["Ga", 0.1667, 0.8333, 0.1125], ["Ga", 0.0, 0.0, 0.1125], ["Ga", 0.1667, 0.3333, 0.1125], ["Ga", 0.3333, 0.6667, 0.1125], ["Ga", 0.3333, 0.1667, 0.1125], ["Ga", 0.5, 0.5, 0.1125], ["Ga", 0.6667, 0.8333, 0.1125], ["Ga", 0.5, 0.0, 0.1125], ["Ga", 0.6667, 0.3333, 0.1125], ["Ga", 0.8333, 0.6667, 0.1125], ["Ga", 0.8333, 0.1667, 0.1125], ["N", 0.1667, 0.6667, 0.1264], ["N", 0.3333, 1.0, 0.1264], ["N", 0.1667, 0.1667, 0.1264], ["N", 0.3333, 0.5, 0.1264], ["N", 0.5, 0.8333, 0.1264], ["N", 0.5, 0.3333, 0.1264], ["N", 0.6667, 0.6667, 0.1264], ["N", 0.8333, 1.0, 0.1264], ["N", 0.6667, 0.1667, 0.1264], ["N", 0.8333, 0.5, 0.1264], ["N", 0.0, 0.8333, 0.1264], ["N", 1.0, 0.3333, 0.1264], ["Ga", 0.1667, 0.6667, 0.1688], ["Ga", 0.3333, 1.0, 0.1688], ["Ga", 0.1667, 0.1667, 0.1688], ["Ga", 0.3333, 0.5, 0.1688], ["Ga", 0.5, 0.8333, 0.1688], ["Ga", 0.5, 0.3333, 0.1688], ["Ga", 0.6667, 0.6667, 0.1688], ["Ga", 0.8333, 1.0, 0.1688], ["Ga", 0.6667, 0.1667, 0.1688], ["Ga", 0.8333, 0.5, 0.1688], ["Ga", 0.0, 0.8333, 0.1688], ["Ga", 1.0, 0.3333, 0.1688], ["N", 0.0, 0.5, 0.1827], ["N", 0.1667, 0.8333, 0.1827], ["N", 0.0, 0.0, 0.1827], ["N", 0.1667, 0.3333, 0.1827], ["N", 0.3333, 0.6667, 0.1827], ["N", 0.3333, 0.1667, 0.1827], ["N", 0.5, 0.5, 0.1827], ["N", 0.6667, 0.8333, 0.1827], ["N", 0.5, 0.0, 0.1827], ["N", 0.6667, 0.3333, 0.1827], ["N", 0.8333, 0.6667, 0.1827], ["N", 0.8333, 0.1667, 0.1827], ["Ga", 0.0, 0.5, 0.2251], ["Ga", 0.1667, 0.8333, 0.2251], ["Ga", 0.0, 0.0, 0.2251], ["Ga", 0.1667, 0.3333, 0.2251], ["Ga", 0.3333, 0.6667, 0.2251], ["Ga", 0.3333, 0.1667, 0.2251], ["Ga", 0.5, 0.5, 0.2251], ["Ga", 0.6667, 0.8333, 0.2251], ["Ga", 0.5, 0.0, 0.2251], ["Ga", 0.6667, 0.3333, 0.2251], ["Ga", 0.8333, 0.6667, 0.2251], ["Ga", 0.8333, 0.1667, 0.2251], ["N", 0.1667, 0.6667, 0.2389], ["N", 0.3333, 1.0, 0.2389], ["N", 0.1667, 0.1667, 0.2389], ["N", 0.3333, 0.5, 0.2389], ["N", 0.5, 0.8333, 0.2389], ["N", 0.5, 0.3333, 0.2389], ["N", 0.6667, 0.6667, 0.2389], ["N", 0.8333, 1.0, 0.2389], ["N", 0.6667, 0.1667, 0.2389], ["N", 0.8333, 0.5, 0.2389], ["N", 0.0, 0.8333, 0.2389], ["N", 1.0, 0.3333, 0.2389], ["H", 0.3333, 1.0, 0.261], ["H", 0.1667, 0.1667, 0.261], ["H", 0.3333, 0.5, 0.261], ["H", 0.5, 0.8333, 0.261], ["H", 0.6667, 0.6667, 0.261], ["H", 0.6667, 0.1667, 0.261], ["H", 0.8333, 0.5, 0.261], ["H", 0.0, 0.8333, 0.261], ["H", 1.0, 0.3333, 0.261], ["O", 0.2595, 0.8971, 0.7466], ["Ga", 0.0139, 0.2202, 0.8319], ["Ga", 0.5221, 0.4213, 0.8156], ["O", 0.3587, 0.2204, 0.9594], ["Ga", 0.3264, 0.8537, 0.9465], ["Ga", 0.6061, 0.172, 0.9364], ["Ga", 0.5743, 0.7224, 0.7927], ["O", 0.2172, 0.1519, 0.7438], ["O", 0.4475, 0.9606, 0.8561], ["O", 0.3332, 0.6837, 0.7485], ["O", 0.8596, 0.1653, 0.9613], ["O", 0.9805, 0.4764, 0.9592], ["Mg", 0.8964, 0.9145, 0.7774], ["O", 0.9996, 0.718, 0.7998], ["O", 0.314, 0.8158, 0.6883], ["O", 0.6685, 0.3426, 0.6494], ["Ga", 0.3192, 0.4934, 0.6697], ["O", 0.8688, 0.0253, 0.747], ["Mg", 0.476, 0.3735, 0.9266], ["O", 0.653, 0.9671, 0.6957], ["Mg", 0.0267, 0.0165, 0.7225], ["Mg", 0.4994, 0.556, 0.8773], ["Ga", 0.1178, 0.8647, 0.7719], ["Mg", 0.2373, 0.1862, 0.7879], ["O", 0.1563, 0.9913, 0.69], ["O", 0.2771, 0.2877, 0.9101], ["Ga", 0.1599, 0.1603, 0.6688], ["Ga", 0.2527, 0.324, 0.7306], ["Ga", 0.6826, 0.4146, 0.8714], ["Mg", 0.3141, 0.9679, 0.887], ["Mg", 0.9973, 0.3226, 0.6745], ["O", 0.996, 0.5139, 0.6467], ["O", 0.7082, 0.2683, 0.86], ["O", 0.1818, 0.2996, 0.8138], ["O", 0.0516, 0.39, 0.9065], ["O", 0.973, 0.354, 0.8462], ["Ga", 0.7891, 0.2758, 0.8228], ["Mg", 0.4876, 0.3239, 0.6703], ["O", 0.8342, 0.5686, 0.8533], ["O", 0.6195, 0.7608, 0.7516], ["O", 0.4928, 0.822, 0.8061], ["O", 0.7852, 0.5243, 0.7461], ["Ga", 0.7268, 0.8791, 0.8811], ["Mg", 0.1229, 0.8921, 0.8268], ["O", 0.1529, 1.0, 0.911], ["O", 0.1621, 0.8298, 0.6467], ["O", 0.6714, 0.5206, 0.6939], ["O", 0.3395, 0.6995, 0.9605], ["O", 0.5701, 0.9944, 0.754], ["Mg", 0.5862, 0.4271, 0.7346], ["O", 0.2056, 0.5875, 0.8108], ["O", 0.0541, 0.1724, 0.8691], ["Mg", 0.3296, 0.7897, 0.8317], ["Mg", 0.2024, 0.7224, 0.724], ["Ga", 0.9998, 0.8332, 0.6689], ["O", 0.8247, 0.6612, 0.647], ["Mg", 0.1362, 0.6236, 0.8999], ["Mg", 0.7595, 0.9974, 0.9354], ["O", 0.0472, 0.5724, 0.746], ["Mg", 0.6791, 0.983, 0.8185], ["Mg", 0.7823, 0.7126, 0.8334], ["Ga", 0.8849, 0.4319, 0.7317], ["O", 0.8367, 0.8197, 0.6911], ["Ga", 0.685, 0.9475, 0.7349], ["O", 0.6554, 0.8211, 0.9598], ["Mg", 0.4243, 0.0883, 0.826], ["O", 0.4916, 0.9844, 0.649], ["O", 0.3103, 0.331, 0.6914], ["O", 0.3315, 0.6629, 0.6463], ["O", 0.4505, 0.5437, 0.8077], ["Ga", 0.5872, 0.0344, 0.8839], ["O", 0.4326, 0.4671, 0.7417], ["O", 0.5, 0.0065, 0.9604], ["O", 0.4921, 0.5039, 0.6491], ["O", 0.8367, 0.6728, 0.959], ["Mg", 0.8309, 0.9951, 0.6716], ["O", 0.4628, 0.1405, 0.6912], ["O", 0.1716, 0.5105, 0.6886], ["Mg", 0.8593, 0.6908, 0.7197], ["O", 0.9698, 0.8586, 0.8573], ["O", 0.9994, 0.989, 0.6465], ["O", 0.0871, 0.9947, 0.7952], ["O", 0.6211, 0.1426, 0.8056], ["O", 0.1291, 0.3489, 0.7527], ["O", 0.8261, 0.1637, 0.6509], ["O", 0.5881, 0.8831, 0.9054], ["Ga", 0.1885, 0.1518, 0.9397], ["O", 0.5206, 0.5767, 0.921], ["Ga", 0.6285, 0.1762, 0.765], ["O", 0.1538, 0.3155, 0.9594], ["O", 0.8706, 0.1516, 0.8058], ["O", 0.2855, 0.9038, 0.8046], ["Ga", 0.3215, 0.9884, 0.6704], ["O", 0.6705, 0.4339, 0.9103], ["O", 0.5313, 0.4193, 0.8561], ["O", 0.7522, 0.8424, 0.8068], ["O", 0.248, 0.0397, 0.8544], ["O", 0.4846, 0.6617, 0.6919], ["O", 0.3167, 0.1584, 0.6472], ["O", 0.5256, 0.2409, 0.7482], ["Ga", 0.8426, 0.563, 0.7844], ["Mg", 0.6556, 0.163, 0.6745], ["Mg", 0.9394, 0.2103, 0.7639], ["O", 0.6517, 0.817, 0.6491], ["O", 0.1674, 0.3283, 0.647], ["Mg", 0.715, 0.7109, 0.9344], ["O", 0.0357, 0.0115, 0.96], ["O", 0.8402, 0.3657, 0.694], ["O", 0.9915, 0.6725, 0.6902], ["O", 0.6722, 0.3268, 0.96], ["Mg", 0.4816, 0.7267, 0.9325], ["O", 0.7463, 0.0382, 0.8611], ["Mg", 0.0252, 0.5558, 0.8285], ["Ga", 0.2795, 0.4845, 0.825], ["O", 0.2968, 0.8012, 0.9094], ["O", 0.014, 0.1489, 0.6925], ["O", 0.4174, 0.2431, 0.8054], ["Mg", 0.8639, 0.2513, 0.881], ["Mg", 0.831, 0.5072, 0.9384], ["Mg", 0.0196, 0.8418, 0.9375], ["O", 0.2993, 0.4966, 0.8658], ["Ga", 0.4552, 0.638, 0.7321], ["Ga", 0.8309, 0.5026, 0.6693], ["Ga", 0.6626, 0.6644, 0.6708], ["Ga", 0.0048, 0.3319, 0.9461], ["Mg", 0.1697, 0.5298, 0.7681], ["O", 0.7412, 0.157, 0.9138], ["O", 0.173, 0.8483, 0.9621], ["O", 0.9819, 0.6639, 0.9121], ["Mg", 0.3932, 0.8629, 0.7728], ["O", 0.8097, 0.2657, 0.7511], ["O", 0.9703, 0.84, 0.7471], ["O", 0.8768, 0.4334, 0.8011], ["Mg", 0.3549, 0.0927, 0.7294], ["O", 0.6537, 0.719, 0.8614], ["O", 0.6918, 0.5622, 0.8017], ["O", 0.4856, 0.1085, 0.906], ["Ga", 0.1629, 0.6551, 0.6663], ["Ga", 0.9716, 0.7071, 0.8746], ["Ga", 0.4921, 0.8292, 0.6721], ["O", 0.8367, 0.8872, 0.9123], ["Ga", 0.1035, 0.0339, 0.875], ["Ga", 0.1798, 0.3457, 0.8883], ["O", 0.1294, 0.7024, 0.859]]}, "definitions": "The barrier for holes is the channel's valence edge less the insulator's, and that for electrons is the insulator's conduction edge less the channel's. By our own rule, the glass's valence edge passes over one filled level for every 20 anions, which in oxides usually puts it 0.2 to 0.7 eV under the highest, and with nitrogen can put it further. Its conduction edge passes over up to as many empty levels that are spread over fewer than ten atoms.", "notes_on_the_results": {"known_limit": "Against 12 measured cases on GaN and SiC, ten of this method's conduction edges were within about 0.8 eV, as often high as low. MgO's was about 3 eV too low, and that of an oxide of Al and Ti 1.5 eV too high. So a change in the barrier for electrons between insulators was no better than predicting none. "}, "run_times": ["r²SCAN and HSE06 on the channel's crystal (4 atoms): 11 s on 16 vCPUs (Intel Xeon).", "melt, quench and vibrations of the glass with PET-MAD, 6 runs (126 atoms): 2,463 to 2,593 s each on 4 vCPUs (AMD EPYC).", "r²SCAN relaxation of the glass in the DFT code, 6 runs (126 atoms): 100 to 519 s each on 16 vCPUs (AMD EPYC).", "levels of the glass in the DFT code, once with HSE06 and twice with dielectric-dependent PBE0, 6 runs (126 atoms): 366 to 614 s each on 16 vCPUs (AMD EPYC, Intel Xeon).", "melt and quench of the insulator on the channel with PET-MAD, 10 runs (312 atoms): 720 to 2,148 s each on 16 vCPUs (AMD EPYC, Intel Xeon).", "r²SCAN relaxation of the stack in the DFT code, 10 runs (402 atoms): 338 to 691 s each on 16 vCPUs (AMD EPYC, Intel Xeon)."]}